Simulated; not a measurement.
{"formula": "Ti2MnNiPt2Ga2", "space_group": "P-4m2", "property": "relaxed structure and formation energy", "method": {"name": "r²SCAN", "program": "dft", "known_error": "On magnetic metals in our tests, it missed measured formation enthalpies by 0.08 eV per atom and volumes by 2% on average. Its competing phases and elements may have used any of our builds. Put on one zero, their energies agreed within 0.13 meV per atom in nine of ten, but about one magnetic run in fifty ended in another state."}, "notes": ["A learned potential took the relaxation's first steps, and DFT finished it. No distortion of lower symmetry was looked for, except any that an order of spins or orbitals brings, so the crystal may be unstable against one.", "The values with spin–orbit coupling rest on a further run, with no atom moved and the spins started along c. All the others leave it out.", "The hull is built from a list of measured and predicted phases of these elements, in the same method. Most of those were relaxed by a learned potential and then loosely by DFT, which in a few left the potential's cell as it was.", "In our tests the cohesive energies of 22 transition metals missed by 0.4 eV per atom on average, and a compound carries its elements' errors in proportion.", "The states at the Fermi level are averaged over about 0.1 eV.", "A label such as Pt1 counts that element's sites, in the structure's order.", "Our list of phases has no other structure of this formula, so none was compared.", "r²SCAN can give a metal moments that are too large, or that the real one lacks, and can choose the wrong order."], "caution": "Some of these results are doubtful; see the notes after them.", "values": {"formation_energy_eV_per_atom": -0.673, "energy_above_hull_meV_per_atom": 84, "cohesive_energy_eV_per_atom": 4.96, "band_gap_eV": 0.0, "states_at_fermi_level_per_eV_per_atom": 0.61, "unenhanced_sommerfeld_coefficient_mJ_per_K2_per_mol_of_atoms": 1.44, "density_g_per_cm3": 10.76, "volume_Å3_per_atom": 14.26, "magnetic_order": "ferrimagnetic", "kind_of_order_is_decided_in_this_method": true, "net_moment_μB_per_formula_unit": 0.65, "formation_energy_with_spin_orbit_eV_per_atom": -0.668, "band_gap_with_spin_orbit_eV": 0.0, "states_at_fermi_level_with_spin_orbit_per_eV_per_atom": 0.61, "dimensions_of_bonding": 3, "is_polar": false, "nearest_neighbours_Å": {"Ti–Ni": 2.65, "Ti–Pt": 2.65, "Ni–Ga": 2.67, "Pt–Ga": 2.67, "Mn–Ga": 2.72}, "neighbours": {"Ti": "2 Ni at 2.65 Å, 4 Pt (2 at 2.65 and 2 at 2.74 Å), 2 Mn at 2.74 Å and 4 Ga at 2.79 Å [cuboctahedron]", "Mn": "4 Ga at 2.72 Å, 4 Ti at 2.74 Å and 4 Pt at 2.79 Å [cuboctahedron]", "Ni": "4 Ti at 2.65 Å, 4 Ga at 2.67 Å and 4 Pt at 2.79 Å [cuboctahedron]", "Pt1": "4 Ga at 2.72 Å, 4 Ti at 2.74 Å and 4 Mn at 2.79 Å [cuboctahedron]", "Pt2": "4 Ti at 2.65 Å, 4 Ga at 2.67 Å and 4 Ni at 2.79 Å [cuboctahedron]", "Ga": "2 Ni at 2.67 Å, 4 Pt (2 at 2.67 and 2 at 2.72 Å), 2 Mn at 2.72 Å and 4 Ti at 2.79 Å [cuboctahedron]"}, "shortest_distances_of_other_pairs_Å": {"Ti–Ti": 3.94, "Mn–Mn": 3.94, "Ni–Ni": 3.94, "Pt–Pt": 3.94, "Ga–Ga": 3.94}, "lowest_mixture_of_other_formulas": [{"formula": "TiPtGa", "space_group": "P-62c", "share_of_atoms": 0.562, "formation_energy_eV_per_atom": -0.909, "structure_is_by_analogy": true}, {"formula": "Ni2TiGa", "space_group": "Fm-3m", "share_of_atoms": 0.25, "formation_energy_eV_per_atom": -0.555, "structure_is_from": "the Materials Project"}, {"formula": "Mn3Pt", "space_group": "I4/mmm", "share_of_atoms": 0.125, "formation_energy_eV_per_atom": -0.479, "structure_is_by_analogy": true}, {"formula": "MnPt", "space_group": "P4/mmm", "share_of_atoms": 0.062, "formation_energy_eV_per_atom": -0.76, "structure_is_from": "the Materials Project"}], "energy_above_that_mixture_meV_per_atom": 84}, "structure": {"cell": {"a": 3.944, "c": 7.335}, "sites": [["Ti", "2g", 0, 0.5, 0.2593], ["Mn", "1a", 0, 0, 0], ["Ni", "1c", 0.5, 0.5, 0.5], ["Pt", "1b", 0.5, 0.5, 0], ["Pt", "1d", 0, 0, 0.5], ["Ga", "2g", 0, 0.5, 0.7453]], "relaxed_in": "r²SCAN", "before_relaxation": {"source": "a calculated one from the Open Quantum Materials Database", "space_group": "P-4m2", "cell": {"a": 4.298, "c": 6.09}, "sites": [["Ti", "2g", 0, 0.5, 0.2498], ["Mn", "1a", 0, 0, 0], ["Ni", "1c", 0.5, 0.5, 0.5], ["Pt", "1b", 0.5, 0.5, 0], ["Pt", "1d", 0, 0, 0.5], ["Ga", "2g", 0, 0.5, 0.7489]]}}, "notes_on_the_results": {"notes": ["The crystal's relaxation moved far from the starting structure.", "The formation energy is relative to ω-Ti (lower in r²SCAN than its usual form), antiferromagnetic δ-Mn (lower in r²SCAN than its usual form), ferromagnetic fcc Ni, fcc Pt and α-Ga.", "In its magnetic order, a distortion strains the crystal by up to 1.0% and shifts atoms by up to 0.05 Å, which is averaged out in the structure that is given."]}, "run_times": {"relaxation_and_ground_state": ["The learned potential PET-OMat, first guess at the structure, which DFT may not use (8 atoms): 9 s on 4 vCPUs (Intel Xeon).", "r²SCAN single point, 5 runs (8 atoms, spin-polarised): from 38 s (96 k-points) to 3.4 min (384 k-points, light settings) on 4 vCPUs (AMD EPYC), summing to 7.5 min.", "r²SCAN relaxation, 5 runs (spin-polarised): from 8 s (8 atoms, 384 k-points, 2 steps) to 3.0 min (32 atoms, 84 k-points, 7 steps) on 16 vCPUs (AMD EPYC), summing to 5.5 min.", "r²SCAN single point, 11 runs (spin-polarised): from 15 s (8 atoms, 512 k-points, light settings) to 1.7 min (16 atoms, 192 k-points, light settings) on 4 vCPUs (AMD EPYC), summing to 8.2 min.", "r²SCAN single point, 7 runs (spin-polarised): from 22 s (16 atoms, 250 k-points, light settings) to 2.4 min (32 atoms, 200 k-points) on 16 vCPUs (AMD EPYC), summing to 6.2 min.", "r²SCAN single point with band energies (16 atoms, 400 k-points, bands at 164 k-points, spin-polarised): 95 s on 16 vCPUs (AMD EPYC).", "r²SCAN single point with density of states (16 atoms, 80 k-points, 640-point k-mesh for the density of states, spin-polarised): 35 s on 16 vCPUs (AMD EPYC).", "r²SCAN+SOC single point with density of states (16 atoms, 80 k-points, 640-point k-mesh for the density of states): 1.7 min on 16 vCPUs (AMD EPYC).", "Together these used 5.2 vCPU-hours."]}}